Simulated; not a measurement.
{"formula": "BaCoGa", "space_group": "P4/nmm", "property": "magnetocrystalline anisotropy and orbital moments", "method": {"name": "r²SCAN with spin–orbit coupling, in the projected form, by second variation, summed by tetrahedra", "program": "dft", "known_error": "On 20 ferromagnetic metals in our tests, given their measured structures and orders, it had the measured easy direction for 16 and the anisotropy constant within a factor of two for 10, but another order can reverse its sign. r²SCAN has no unique form for spins that can tilt. On 60 random magnets with small cells, in the DFT code but with smearing, older PAW data and coarser k-meshes, the spin–orbit part in its multicollinear form, which we trust less, differed from the projected form's by a median of 21%, and had the other sign for 6. In the projected form, second variation came within 10% of self-consistent runs for 56 of the 58 of those that had both."}, "notes": ["In the calculated order, spins are opposed in all of the Co–Co pairs at 3.06 Å and in none at 4.32 Å. The real crystal's pattern can be another.", "The anisotropy is for 0 K, and includes the dipolar energy. We haven't tested the orbital moments against measurements.", "The remaining notes are on the crystal's structure and ground state.", "r²SCAN puts the magnetic metals Cr, Fe and Co too low in energy beside many of their compounds, so one that has been made can seem unstable, most of all where that element is among its competing phases.", "r²SCAN+rVV10 can give a metal moments that are too large, or that the real one lacks, and can choose the wrong order."], "values": {"anisotropy_constant_MJ_per_m3": -0.18, "anisotropy_energy_meV_per_magnetic_atom": -0.097, "easy_plane_at_right_angles_to": "c", "direction_is_clear_of_the_k_point_error": true, "spin_magnetisation_T": 0.05, "orbital_moments_μB": {"spins along c": {"Ba": -0.002, "Co": 0.069}, "spins along a": {"Ba": -0.004, "Co": 0.091}}}, "structure": {"origin_choice": 2, "cell": {"a": 4.322, "c": 9.204}, "sites": [["Ba", "2c", 0.25, 0.25, 0.283], ["Co", "2a", 0.75, 0.25, 0], ["Ga", "2c", 0.25, 0.25, 0.8901]], "relaxed_in": "r²SCAN+rVV10", "starting_structure": "a calculated one from the Alexandria database"}, "ground_state": {"method": "r²SCAN+rVV10", "program": "dft", "energy_above_hull_meV_per_atom": 197, "magnetic_order": "ferrimagnetic"}, "notes_on_the_results": {"notes": ["Spin–orbit coupling is added to the collinear state by second variation. In r²SCAN the spin moments within atomic spheres are Ba 0.07, Co ±1.47 μB.", "The spins lie in the plane at right angles to c. Along c they cost 0.097 meV per magnetic atom more, so K = −0.181 MJ/m³, to within about 0.028 from the k-points and how they are summed.", "In meV per magnetic atom, the energy along a less that along c is made of −0.108 from spin–orbit coupling in second variation with smearing, +0.005 from removing the smearing and +0.006 from the dipolar fields between the atoms (without a sample's shape). Half the change in each element's spin–orbit energy is Ba −0.037, Co −0.107, Ga +0.039. That splits what two elements cause together equally between them, and would add up to the first part if second order were exact.", "Orbital moments are means over a site's atoms, projected on orthogonalised (Löwdin) atomic orbitals, in second variation, and positive where parallel to the atom's spin.", "The anisotropy field 2|K|/M would be 8.3 T, but no field, magnetic hardness or energy product is given as a value where μ₀M is under 0.2 T.", "The dipolar part is summed over the spin density of the run without spin–orbit coupling. It leaves out each atom's field on itself, taking an atom to be all the points that lie nearest to it. With touching spheres as the atoms, it would be +0.003 meV per magnetic atom, in place of +0.006.", "In its projected form, r²SCAN sees the spin density only along the direction that is being tested, so a tilt of the spins away from that direction has no exchange field.", "The finest k-mesh has 5,832 points. The directions' energies are summed on it by tetrahedra, which have no smearing but converge more slowly with the k-mesh. The density, the spin and orbital moments and the elements' shares have a Gaussian smearing of 0.1 eV. The PAW data and the cutoff, of 561 eV, are the defaults of the DFT code."]}, "run_times": {"this_property": ["r²SCAN single point (6 atoms, 216 k-points, spin-polarised): 56 s on 4 vCPUs (Intel Xeon).", "NumPy and SciPy, dipolar sum over the spin density: 6 s on 4 vCPUs (Intel Xeon).", "r²SCAN single point with force-theorem magnetic anisotropy, continued from the converged state, 2 runs (6 atoms, 216 k-points, spin-polarised): 4.3 min (1,728-point k-mesh for the non-self-consistent bands) and 8.1 min (5,832-point k-mesh for the non-self-consistent bands) on 4 vCPUs (Intel Xeon).", "Together these used 54 vCPU-minutes."]}}